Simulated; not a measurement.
{"material": "amorphous Si₁O₀.₈N₀.₈ on InP", "family": "amorphous insulators on silicon, germanium and other cubic channels", "design": {"channel": "InP", "host": "Si", "guest": null, "share": 0.3, "nitrogen": 0.5}, "what": "one periodic stack of amorphous Si₁O₀.₈N₀.₈ and InP(001), with two interfaces", "formula": "In48N58O59P40Si67", "method": "A stack is periodic, with two abrupt interfaces on InP(001), and has no native oxide, interlayer, hydrogen or fixed charge. Both of the channel's faces end in In. The insulator has just enough extra anions to take the electrons of the faces' cut bonds. The insulator was melted and quenched between the faces by the learned potential PET-MAD, with every mass set to 25 u, under restraints that keep the channel whole, its back bonds free of anions, the anions apart and the film unpolarised. Then r²SCAN relaxed it for up to about eight steps at one k-point, with the channel's inner planes held, and lined up the two sides by the potentials at their atoms. The insulator's edges are medians over 5 cells of the glass alone, which PET-MAD quenched and r²SCAN relaxed. They are from PBE0 with 1/ε∞ of exact exchange, in one snapshot of PET-MAD's zero-point and 300 K vibrations. The channel's edges are HSE06's at r²SCAN's lattice, with the valence edge raised as spin–orbit coupling raises r²SCAN's. The code is our DFT code, but for the channel's lattice and spin–orbit shift and the glass's ε∞, which are VASP's.", "check_against_measurements": {"summary": "This method failed its check, against internal photoemission from one group on 12 channels and photoemission from seven groups on silicon. Between channels, a change in the insulator's conduction edge over the channel's valence edge was 0.68 eV off (root mean square), where 0.5 was allowed and predicting no change gives 0.70. A change of insulator was 0.69 eV off for electrons, against 0.64, and 0.87 for holes, against 0.92. Without silica, both were about twice as far off as predicting no change. Against internal photoemission, the conduction edges of insulators other than silica lay 0.5 eV too low on silicon, on average, and 0.5 eV too high on germanium. Barriers for holes were 0.7 eV too high on average, and Al₂O₃'s and HfO₂'s on silicon 0.9 to 2.3 eV too high. Nine of the alloy channels weren't compared, SiGe among them. The channel's gap, which the barrier for electrons subtracts, is unchecked, as are the density, the permittivity and the bonds.", "properties": {}}, "caveats": ["The potential feels no long-range field, and it sets where the ions near the interface end up, and so the interface's dipole. Melting eight pairs again in r²SCAN moved their mean barriers by up to 0.7 eV, and the standard errors leave that out.", "A stack has a gap if r²SCAN gives it over 0.3 eV at its one k-point. The others are averaged in, and the mean is unsound if they are the majority.", "By our own rule, a cell is partly crystallised if its cations' strongest Bragg peak is over half a perfect crystal's. Glassy ones have 0.15 to 0.4 of it, and some lie between.", "The hybrid's gaps of these glasses can miss those of real films by about 2 eV either way. Silica's is 9.9 eV against a measured 8.9 (Afanas'ev and Stesmans, 2000)."], "this_stack": {"electron_barrier_ev": 3.884, "hole_barrier_ev": 1.215, "r2scan_gap_at_one_k_point_ev": 0.417}, "mean_of_all_stacks": {"electron_barrier_ev": null, "hole_barrier_ev": null, "percent_with_a_gap": 20.0}, "partly_crystallised": false, "strongest_bragg_peak_of_the_cations": 0.152, "mean_atom_of_the_channel_faces": {"bonds_to_insulator_anions": 2.125, "bonds_to_insulator_cations": 0.312, "bonds_along_the_face": 0.0, "share_with_under_four_bonds": 0.062}, "largest_force_left_ev_angstrom": 0.181, "quench_ps": 13.8, "structure_from_learned_potential": {"lattice_angstrom": [[11.81, 0.0, 0.0], [0.0, 11.81, 0.0], [0.0, 0.0, 34.571]], "sites_fractional": [["In", 0.9699, 0.9954, 0.4143], ["In", 0.1788, 0.2179, 0.4286], ["In", 0.9964, 0.5165, 0.4383], ["In", 0.2314, 0.7365, 0.4272], ["In", 0.4425, 0.0114, 0.4383], ["In", 0.7265, 0.2733, 0.4259], ["In", 0.507, 0.4726, 0.4269], ["In", 0.8, 0.8269, 0.4176], ["P", 0.105, 0.3823, 0.3872], ["P", 0.3444, 0.122, 0.3833], ["P", 0.1228, 0.8729, 0.3807], ["P", 0.3763, 0.6181, 0.3889], ["P", 0.6096, 0.3664, 0.375], ["P", 0.8561, 0.1456, 0.3791], ["P", 0.6093, 0.8935, 0.3884], ["P", 0.874, 0.6341, 0.3893], ["In", 0.9988, 0.2533, 0.3405], ["In", 0.2448, 0.9922, 0.3385], ["In", 0.9972, 0.7447, 0.3409], ["In", 0.2471, 0.4962, 0.3443], ["In", 0.4816, 0.2308, 0.3394], ["In", 0.7397, 0.0003, 0.3415], ["In", 0.5023, 0.7534, 0.3452], ["In", 0.7535, 0.5041, 0.3427], ["P", 0.125, 0.125, 0.2989], ["P", 0.375, 0.375, 0.2989], ["P", 0.125, 0.625, 0.2989], ["P", 0.375, 0.875, 0.2989], ["P", 0.625, 0.125, 0.2989], ["P", 0.875, 0.375, 0.2989], ["P", 0.625, 0.625, 0.2989], ["P", 0.875, 0.875, 0.2989], ["In", 0.0, 0.0, 0.2562], ["In", 0.25, 0.25, 0.2562], ["In", 0.0, 0.5, 0.2562], ["In", 0.25, 0.75, 0.2562], ["In", 0.5, 0.0, 0.2562], ["In", 0.75, 0.25, 0.2562], ["In", 0.5, 0.5, 0.2562], ["In", 0.75, 0.75, 0.2562], ["P", 0.125, 0.375, 0.2135], ["P", 0.375, 0.125, 0.2135], ["P", 0.125, 0.875, 0.2135], ["P", 0.375, 0.625, 0.2135], ["P", 0.625, 0.375, 0.2135], ["P", 0.875, 0.125, 0.2135], ["P", 0.625, 0.875, 0.2135], ["P", 0.875, 0.625, 0.2135], ["In", 0.0, 0.25, 0.1708], ["In", 0.25, 0.0, 0.1708], ["In", 0.0, 0.75, 0.1708], ["In", 0.25, 0.5, 0.1708], ["In", 0.5, 0.25, 0.1708], ["In", 0.75, 0.0, 0.1708], ["In", 0.5, 0.75, 0.1708], ["In", 0.75, 0.5, 0.1708], ["P", 0.125, 0.125, 0.1281], ["P", 0.375, 0.375, 0.1281], ["P", 0.125, 0.625, 0.1281], ["P", 0.375, 0.875, 0.1281], ["P", 0.625, 0.125, 0.1281], ["P", 0.875, 0.375, 0.1281], ["P", 0.625, 0.625, 0.1281], ["P", 0.875, 0.875, 0.1281], ["In", 0.0058, 0.0002, 0.0844], ["In", 0.2488, 0.2545, 0.0854], ["In", 0.0063, 0.4955, 0.0823], ["In", 0.2495, 0.7449, 0.0866], ["In", 0.502, 0.0016, 0.0889], ["In", 0.7602, 0.248, 0.0846], ["In", 0.5031, 0.5016, 0.082], ["In", 0.7541, 0.7444, 0.087], ["P", 0.1402, 0.3744, 0.0361], ["P", 0.3871, 0.1335, 0.0465], ["P", 0.1407, 0.8754, 0.0438], ["P", 0.373, 0.6335, 0.0386], ["P", 0.655, 0.3939, 0.0394], ["P", 0.9072, 0.148, 0.0416], ["P", 0.6558, 0.8991, 0.0522], ["P", 0.8772, 0.6276, 0.0414], ["In", 0.0425, 0.2397, 0.9843], ["In", 0.273, 0.0097, 0.0017], ["In", 0.0033, 0.7592, 0.0031], ["In", 0.2432, 0.5217, 0.9908], ["In", 0.5579, 0.2265, 0.0142], ["In", 0.7916, 0.01, 0.0042], ["In", 0.5023, 0.798, 0.0179], ["In", 0.8038, 0.4916, 0.9888], ["N", 0.8538, 0.8614, 0.554], ["O", 0.9754, 0.6309, 0.601], ["N", 0.5725, 0.9955, 0.8295], ["Si", 0.0779, 0.9132, 0.7605], ["N", 0.4439, 0.1662, 0.6055], ["O", 0.0812, 0.6961, 0.8884], ["Si", 0.7475, 0.4809, 0.492], ["O", 0.4537, 0.7437, 0.6647], ["Si", 0.9237, 0.1107, 0.622], ["Si", 0.1155, 0.6645, 0.7554], ["Si", 0.9265, 0.9291, 0.5933], ["N", 0.4734, 0.5668, 0.7986], ["Si", 0.1186, 0.1752, 0.7456], ["N", 0.3676, 0.8386, 0.4712], ["O", 0.6956, 0.002, 0.5247], ["N", 0.2911, 0.4588, 0.5334], ["Si", 0.4969, 0.5362, 0.7505], ["O", 0.3718, 0.8914, 0.9025], ["Si", 0.6176, 0.8928, 0.7951], ["O", 0.5936, 0.5751, 0.6477], ["O", 0.7275, 0.8116, 0.9521], ["Si", 0.9345, 0.3939, 0.5252], ["Si", 0.4442, 0.7082, 0.8065], ["N", 0.0299, 0.1336, 0.4567], ["N", 0.9159, 0.4342, 0.5726], ["O", 0.421, 0.6196, 0.4991], ["Si", 0.7739, 0.7872, 0.5877], ["Si", 0.1602, 0.3055, 0.6336], ["O", 0.2715, 0.4319, 0.7502], ["N", 0.796, 0.0753, 0.8118], ["O", 0.8928, 0.737, 0.9184], ["Si", 0.3058, 0.3423, 0.5645], ["Si", 0.5181, 0.3073, 0.7894], ["O", 0.2849, 0.8123, 0.6156], ["O", 0.5552, 0.0959, 0.4728], ["O", 0.541, 0.7854, 0.7869], ["Si", 0.0566, 0.9697, 0.9505], ["O", 0.9693, 0.9147, 0.7902], ["Si", 0.1458, 0.7196, 0.9291], ["N", 0.5753, 0.3413, 0.9107], ["Si", 0.1519, 0.7425, 0.6934], ["O", 0.8543, 0.0215, 0.7385], ["Si", 0.2639, 0.4067, 0.8911], ["N", 0.4305, 0.3911, 0.4739], ["Si", 0.469, 0.7451, 0.4866], ["Si", 0.2093, 0.7777, 0.8086], ["O", 0.6517, 0.8589, 0.5858], ["N", 0.075, 0.7869, 0.733], ["Si", 0.2087, 0.8929, 0.5876], ["O", 0.3779, 0.3822, 0.6027], ["Si", 0.0904, 0.287, 0.8326], ["O", 0.6772, 0.4445, 0.4525], ["O", 0.3831, 0.2822, 0.7936], ["O", 0.8895, 0.1429, 0.8857], ["O", 0.1863, 0.3606, 0.8565], ["Si", 0.352, 0.2726, 0.4869], ["N", 0.9367, 0.0722, 0.6665], ["O", 0.5195, 0.4498, 0.5427], ["O", 0.8862, 0.7192, 0.845], ["N", 0.8093, 0.9253, 0.8805], ["O", 0.9976, 0.2158, 0.7261], ["N", 0.559, 0.362, 0.8326], ["Si", 0.56, 0.0647, 0.8726], ["O", 0.329, 0.7457, 0.7868], ["Si", 0.6486, 0.2988, 0.8686], ["Si", 0.9025, 0.3561, 0.6145], ["N", 0.1865, 0.4658, 0.9288], ["N", 0.9574, 0.4195, 0.9675], ["N", 0.9638, 0.3497, 0.8361], ["N", 0.9231, 0.0233, 0.5043], ["O", 0.3622, 0.4769, 0.8658], ["O", 0.254, 0.8507, 0.5444], ["O", 0.0751, 0.7242, 0.6567], ["O", 0.6136, 0.6752, 0.9987], ["Si", 0.6213, 0.3568, 0.5547], ["O", 0.4648, 0.1718, 0.9539], ["Si", 0.9564, 0.0842, 0.7127], ["Si", 0.422, 0.4849, 0.5125], ["Si", 0.026, 0.1417, 0.8937], ["N", 0.6757, 0.1557, 0.8677], ["O", 0.0515, 0.237, 0.9248], ["N", 0.9169, 0.924, 0.963], ["O", 0.5994, 0.201, 0.7821], ["O", 0.334, 0.1588, 0.4615], ["Si", 0.4832, 0.8786, 0.9293], ["Si", 0.862, 0.5537, 0.5944], ["Si", 0.5598, 0.6943, 0.8799], ["N", 0.1287, 0.7989, 0.4751], ["N", 0.7747, 0.8321, 0.4785], ["O", 0.2181, 0.323, 0.4795], ["Si", 0.7994, 0.0707, 0.862], ["N", 0.7652, 0.1774, 0.4754], ["N", 0.6014, 0.3594, 0.6073], ["O", 0.0267, 0.343, 0.6367], ["Si", 0.5436, 0.0518, 0.9594], ["N", 0.0648, 0.8655, 0.5944], ["N", 0.809, 0.4673, 0.632], ["Si", 0.2975, 0.26, 0.6852], ["Si", 0.0552, 0.4963, 0.9459], ["O", 0.5704, 0.6315, 0.7253], ["O", 0.4597, 0.1608, 0.8787], ["N", 0.6505, 0.1003, 0.9853], ["O", 0.9376, 0.2548, 0.5199], ["N", 0.1182, 0.0639, 0.9803], ["Si", 0.3289, 0.7777, 0.8816], ["N", 0.1486, 0.9326, 0.4748], ["O", 0.8494, 0.229, 0.6131], ["N", 0.3692, 0.2359, 0.5352], ["Si", 0.2694, 0.3028, 0.7682], ["Si", 0.3565, 0.8471, 0.6554], ["Si", 0.4849, 0.4862, 0.8436], ["Si", 0.0673, 0.037, 0.4938], ["Si", 0.6661, 0.4528, 0.64], ["N", 0.0837, 0.0349, 0.7356], ["N", 0.0907, 0.6325, 0.9649], ["Si", 0.6521, 0.1328, 0.5025], ["O", 0.572, 0.7135, 0.4553], ["N", 0.7036, 0.562, 0.941], ["O", 0.2643, 0.8145, 0.6895], ["N", 0.5376, 0.7423, 0.9259], ["Si", 0.6528, 0.4725, 0.9072], ["O", 0.0535, 0.0114, 0.9059], ["O", 0.7186, 0.6156, 0.5002], ["N", 0.8688, 0.8206, 0.6239], ["N", 0.2429, 0.0354, 0.5905], ["Si", 0.1822, 0.4488, 0.4995], ["N", 0.4419, 0.2882, 0.6741], ["Si", 0.7854, 0.8153, 0.846], ["Si", 0.154, 0.1405, 0.5732], ["N", 0.4557, 0.9337, 0.9749], ["N", 0.1447, 0.2579, 0.7874], ["Si", 0.6526, 0.0865, 0.7983], ["N", 0.1876, 0.2824, 0.5831], ["N", 0.8897, 0.4622, 0.4831], ["Si", 0.246, 0.8523, 0.4988], ["N", 0.5667, 0.8021, 0.5185], ["N", 0.3907, 0.9807, 0.6539], ["O", 0.0888, 0.162, 0.8529], ["Si", 0.65, 0.6929, 0.9551], ["Si", 0.6726, 0.7384, 0.4891], ["Si", 0.3327, 0.0817, 0.6278], ["N", 0.4393, 0.7259, 0.8552], ["N", 0.4172, 0.5195, 0.7023], ["O", 0.6339, 0.9931, 0.7625], ["N", 0.5977, 0.2113, 0.5408], ["N", 0.2263, 0.3878, 0.6726], ["Si", 0.9989, 0.7545, 0.6198], ["O", 0.1837, 0.8999, 0.7892], ["O", 0.2782, 0.7012, 0.9173], ["O", 0.6696, 0.7538, 0.8607], ["Si", 0.9036, 0.1625, 0.4878], ["N", 0.7584, 0.857, 0.8], ["O", 0.3384, 0.3131, 0.9151], ["O", 0.0702, 0.4245, 0.5226], ["Si", 0.9495, 0.6707, 0.8825], ["O", 0.7643, 0.649, 0.5823], ["O", 0.1279, 0.8466, 0.9472], ["N", 0.1256, 0.6629, 0.8019], ["O", 0.1614, 0.543, 0.4657], ["N", 0.7552, 0.3968, 0.8791], ["Si", 0.4727, 0.1497, 0.5576], ["N", 0.2572, 0.2137, 0.7293], ["O", 0.9375, 0.5331, 0.888], ["O", 0.1335, 0.103, 0.528], ["Si", 0.835, 0.8606, 0.9271], ["Si", 0.2617, 0.4882, 0.7065], ["O", 0.4913, 0.009, 0.5509], ["N", 0.1796, 0.6077, 0.715], ["Si", 0.4592, 0.2527, 0.9145], ["Si", 0.4727, 0.2981, 0.6231], ["N", 0.574, 0.5529, 0.8757], ["O", 0.0376, 0.1364, 0.5966], ["N", 0.2402, 0.1849, 0.6493], ["Si", 0.8455, 0.9675, 0.7817], ["N", 0.568, 0.9895, 0.9148], ["N", 0.5309, 0.3945, 0.7497], ["Si", 0.5132, 0.382, 0.701], ["Si", 0.5101, 0.6294, 0.6809], ["O", 0.2304, 0.8117, 0.8529], ["Si", 0.8904, 0.4166, 0.8666], ["Si", 0.5918, 0.9153, 0.5477], ["O", 0.6372, 0.3966, 0.6825], ["Si", 0.8215, 0.9242, 0.5122], ["N", 0.7346, 0.3982, 0.5307]]}, "structure_after_r2scan": {"lattice_angstrom": [[11.81, 0.0, 0.0], [0.0, 11.81, 0.0], [0.0, 0.0, 34.571]], "sites_fractional": [["In", 0.0002, 0.0138, 0.4105], ["In", 0.1925, 0.2163, 0.4298], ["In", 0.9989, 0.5029, 0.4407], ["In", 0.2306, 0.7076, 0.4327], ["In", 0.444, 0.0087, 0.4426], ["In", 0.7291, 0.2753, 0.432], ["In", 0.5121, 0.4672, 0.4289], ["In", 0.7469, 0.7828, 0.4165], ["P", 0.1077, 0.378, 0.3885], ["P", 0.3453, 0.1111, 0.3844], ["P", 0.1212, 0.8591, 0.3843], ["P", 0.38, 0.6123, 0.39], ["P", 0.6142, 0.357, 0.3776], ["P", 0.8543, 0.1378, 0.3823], ["P", 0.6001, 0.9002, 0.3856], ["P", 0.8726, 0.6246, 0.3899], ["In", 0.9973, 0.2511, 0.3413], ["In", 0.2386, 0.9861, 0.3393], ["In", 0.9926, 0.7423, 0.3412], ["In", 0.2472, 0.4946, 0.3445], ["In", 0.4797, 0.229, 0.3407], ["In", 0.7421, 0.9987, 0.3405], ["In", 0.4973, 0.7496, 0.3441], ["In", 0.7489, 0.4982, 0.3426], ["P", 0.125, 0.125, 0.2989], ["P", 0.375, 0.375, 0.2989], ["P", 0.125, 0.625, 0.2989], ["P", 0.375, 0.875, 0.2989], ["P", 0.625, 0.125, 0.2989], ["P", 0.875, 0.375, 0.2989], ["P", 0.625, 0.625, 0.2989], ["P", 0.875, 0.875, 0.2989], ["In", 0.0, 0.0, 0.2562], ["In", 0.25, 0.25, 0.2562], ["In", 0.0, 0.5, 0.2562], ["In", 0.25, 0.75, 0.2562], ["In", 0.5, 0.0, 0.2562], ["In", 0.75, 0.25, 0.2562], ["In", 0.5, 0.5, 0.2562], ["In", 0.75, 0.75, 0.2562], ["P", 0.125, 0.375, 0.2135], ["P", 0.375, 0.125, 0.2135], ["P", 0.125, 0.875, 0.2135], ["P", 0.375, 0.625, 0.2135], ["P", 0.625, 0.375, 0.2135], ["P", 0.875, 0.125, 0.2135], ["P", 0.625, 0.875, 0.2135], ["P", 0.875, 0.625, 0.2135], ["In", 0.0, 0.25, 0.1708], ["In", 0.25, 0.0, 0.1708], ["In", 0.0, 0.75, 0.1708], ["In", 0.25, 0.5, 0.1708], ["In", 0.5, 0.25, 0.1708], ["In", 0.75, 0.0, 0.1708], ["In", 0.5, 0.75, 0.1708], ["In", 0.75, 0.5, 0.1708], ["P", 0.125, 0.125, 0.1281], ["P", 0.375, 0.375, 0.1281], ["P", 0.125, 0.625, 0.1281], ["P", 0.375, 0.875, 0.1281], ["P", 0.625, 0.125, 0.1281], ["P", 0.875, 0.375, 0.1281], ["P", 0.625, 0.625, 0.1281], ["P", 0.875, 0.875, 0.1281], ["In", 0.0058, 0.9994, 0.0836], ["In", 0.2494, 0.2535, 0.0848], ["In", 0.0072, 0.4933, 0.0815], ["In", 0.2493, 0.7441, 0.0867], ["In", 0.5008, 0.0026, 0.0883], ["In", 0.7593, 0.2469, 0.0838], ["In", 0.5048, 0.4992, 0.0819], ["In", 0.7538, 0.7431, 0.0865], ["P", 0.1366, 0.3687, 0.0353], ["P", 0.3817, 0.1287, 0.045], ["P", 0.1384, 0.8715, 0.0436], ["P", 0.3727, 0.6302, 0.0396], ["P", 0.6512, 0.3884, 0.0384], ["P", 0.9017, 0.1416, 0.0404], ["P", 0.6532, 0.8971, 0.0517], ["P", 0.873, 0.6218, 0.041], ["In", 0.0346, 0.2289, 0.9835], ["In", 0.2683, 0.0013, 0.9996], ["In", 0.0014, 0.7527, 0.0034], ["In", 0.2445, 0.5179, 0.9923], ["In", 0.553, 0.2209, 0.0123], ["In", 0.7848, 0.0039, 0.0019], ["In", 0.5003, 0.7939, 0.0175], ["In", 0.7984, 0.4861, 0.9877], ["N", 0.857, 0.847, 0.553], ["O", 0.9805, 0.6161, 0.6022], ["N", 0.5621, 0.9865, 0.8283], ["Si", 0.0694, 0.9002, 0.761], ["N", 0.4473, 0.1541, 0.6074], ["O", 0.0723, 0.6677, 0.8908], ["Si", 0.754, 0.4739, 0.4954], ["O", 0.4565, 0.7333, 0.6657], ["Si", 0.9284, 0.0957, 0.621], ["Si", 0.1064, 0.6505, 0.7554], ["Si", 0.9335, 0.9158, 0.5922], ["N", 0.4676, 0.558, 0.7994], ["Si", 0.1126, 0.1638, 0.7456], ["N", 0.387, 0.8376, 0.4739], ["O", 0.7063, 0.9944, 0.5256], ["N", 0.3004, 0.4548, 0.5351], ["Si", 0.4937, 0.5266, 0.7515], ["O", 0.3597, 0.8802, 0.903], ["Si", 0.604, 0.8839, 0.7937], ["O", 0.5956, 0.5625, 0.6496], ["O", 0.7208, 0.8011, 0.9511], ["Si", 0.9502, 0.3858, 0.5271], ["Si", 0.4317, 0.6982, 0.8069], ["N", 0.0429, 0.1291, 0.458], ["N", 0.9219, 0.4212, 0.5738], ["O", 0.4371, 0.6146, 0.4994], ["Si", 0.781, 0.7751, 0.5885], ["Si", 0.1622, 0.2946, 0.6347], ["O", 0.2698, 0.4198, 0.7507], ["N", 0.7867, 0.0639, 0.8109], ["O", 0.8883, 0.7307, 0.9173], ["Si", 0.3111, 0.336, 0.5666], ["Si", 0.511, 0.2969, 0.79], ["O", 0.2889, 0.8026, 0.6172], ["O", 0.569, 0.0916, 0.4729], ["O", 0.5221, 0.7801, 0.7859], ["Si", 0.047, 0.9605, 0.9494], ["O", 0.9558, 0.8997, 0.7884], ["Si", 0.1375, 0.7053, 0.93], ["N", 0.5646, 0.3293, 0.9115], ["Si", 0.1533, 0.7312, 0.6946], ["O", 0.8462, 0.0136, 0.7372], ["Si", 0.2538, 0.3956, 0.8911], ["N", 0.4399, 0.387, 0.4765], ["Si", 0.4862, 0.7412, 0.4884], ["Si", 0.192, 0.76, 0.8102], ["O", 0.661, 0.8517, 0.5882], ["N", 0.0715, 0.7752, 0.7328], ["Si", 0.2153, 0.8829, 0.5885], ["O", 0.382, 0.3724, 0.6051], ["Si", 0.0799, 0.2778, 0.8319], ["O", 0.6823, 0.4455, 0.4552], ["O", 0.3767, 0.2685, 0.7937], ["O", 0.8811, 0.13, 0.8854], ["O", 0.1731, 0.3514, 0.8571], ["Si", 0.3612, 0.2694, 0.4897], ["N", 0.9398, 0.0568, 0.6654], ["O", 0.5235, 0.4443, 0.5466], ["O", 0.8842, 0.7219, 0.8436], ["N", 0.7969, 0.9163, 0.8792], ["O", 0.9932, 0.2039, 0.7249], ["N", 0.5484, 0.3511, 0.8335], ["Si", 0.5506, 0.0545, 0.8714], ["O", 0.3122, 0.7273, 0.7889], ["Si", 0.6372, 0.2863, 0.8691], ["Si", 0.9042, 0.3408, 0.6151], ["N", 0.1828, 0.4556, 0.9302], ["N", 0.9506, 0.4112, 0.9669], ["N", 0.9522, 0.3384, 0.8348], ["N", 0.9355, 0.0145, 0.5047], ["O", 0.3517, 0.466, 0.8658], ["O", 0.2696, 0.844, 0.5458], ["O", 0.0838, 0.7152, 0.656], ["O", 0.6097, 0.6697, 0.9989], ["Si", 0.6241, 0.3486, 0.5578], ["O", 0.4532, 0.1606, 0.9535], ["Si", 0.9523, 0.072, 0.7119], ["Si", 0.432, 0.4807, 0.515], ["Si", 0.0176, 0.1307, 0.8925], ["N", 0.6667, 0.1445, 0.8677], ["O", 0.0432, 0.2249, 0.9243], ["N", 0.906, 0.9195, 0.9613], ["O", 0.5944, 0.1928, 0.7821], ["O", 0.3451, 0.1568, 0.4636], ["Si", 0.4736, 0.8687, 0.9286], ["Si", 0.866, 0.5402, 0.5961], ["Si", 0.5516, 0.6836, 0.8797], ["N", 0.1433, 0.7898, 0.4793], ["N", 0.7863, 0.8287, 0.4758], ["O", 0.2271, 0.321, 0.4808], ["Si", 0.7903, 0.0605, 0.8611], ["N", 0.7766, 0.1718, 0.4786], ["N", 0.6037, 0.3464, 0.6098], ["O", 0.0274, 0.3271, 0.6376], ["Si", 0.5348, 0.0431, 0.9583], ["N", 0.0711, 0.8516, 0.5928], ["N", 0.8106, 0.4519, 0.6326], ["Si", 0.2966, 0.248, 0.6863], ["Si", 0.0558, 0.4858, 0.9492], ["O", 0.5689, 0.621, 0.7267], ["O", 0.451, 0.1505, 0.878], ["N", 0.6429, 0.094, 0.9834], ["O", 0.9556, 0.2476, 0.5212], ["N", 0.1093, 0.0523, 0.9801], ["Si", 0.3186, 0.7649, 0.8824], ["N", 0.1638, 0.9253, 0.4759], ["O", 0.8519, 0.2136, 0.6124], ["N", 0.3765, 0.2305, 0.5374], ["Si", 0.2632, 0.2909, 0.7685], ["Si", 0.3584, 0.8367, 0.6576], ["Si", 0.4751, 0.4757, 0.844], ["Si", 0.0803, 0.0293, 0.4947], ["Si", 0.6678, 0.4403, 0.6422], ["N", 0.077, 0.0233, 0.737], ["N", 0.0898, 0.6214, 0.9681], ["Si", 0.6613, 0.1262, 0.5049], ["O", 0.5931, 0.7083, 0.457], ["N", 0.6932, 0.551, 0.9413], ["O", 0.268, 0.7998, 0.6917], ["N", 0.5294, 0.7328, 0.9259], ["Si", 0.6429, 0.4605, 0.9072], ["O", 0.0487, 0.001, 0.9049], ["O", 0.7411, 0.6121, 0.5026], ["N", 0.8776, 0.8086, 0.6233], ["N", 0.2473, 0.0257, 0.5915], ["Si", 0.1947, 0.4474, 0.5007], ["N", 0.4418, 0.2765, 0.6762], ["Si", 0.775, 0.8067, 0.8445], ["Si", 0.1606, 0.1322, 0.5741], ["N", 0.4476, 0.9251, 0.9747], ["N", 0.137, 0.2488, 0.7871], ["Si", 0.6443, 0.0764, 0.7972], ["N", 0.1918, 0.2751, 0.584], ["N", 0.894, 0.4454, 0.4849], ["Si", 0.2629, 0.8485, 0.5004], ["N", 0.5839, 0.7946, 0.5206], ["N", 0.3899, 0.971, 0.6569], ["O", 0.0793, 0.1524, 0.852], ["Si", 0.6424, 0.6838, 0.9546], ["Si", 0.6911, 0.7333, 0.493], ["Si", 0.335, 0.0701, 0.6296], ["N", 0.4302, 0.7173, 0.8557], ["N", 0.4158, 0.5092, 0.7032], ["O", 0.6232, 0.9843, 0.7613], ["N", 0.6032, 0.2029, 0.5429], ["N", 0.2256, 0.3763, 0.6734], ["Si", 0.0065, 0.7415, 0.6193], ["O", 0.1686, 0.8849, 0.7924], ["O", 0.2708, 0.691, 0.9195], ["O", 0.6637, 0.7384, 0.8603], ["Si", 0.915, 0.1554, 0.49], ["N", 0.7445, 0.8462, 0.7985], ["O", 0.3267, 0.2998, 0.9145], ["O", 0.0798, 0.4309, 0.5228], ["Si", 0.9398, 0.6623, 0.8806], ["O", 0.7687, 0.6369, 0.5842], ["O", 0.1125, 0.8329, 0.9471], ["N", 0.1063, 0.6486, 0.802], ["O", 0.173, 0.5405, 0.4658], ["N", 0.7436, 0.3827, 0.8793], ["Si", 0.4784, 0.1408, 0.5598], ["N", 0.2511, 0.2017, 0.7299], ["O", 0.9076, 0.5299, 0.8817], ["O", 0.1466, 0.0974, 0.528], ["Si", 0.826, 0.8524, 0.9254], ["Si", 0.26, 0.4771, 0.7072], ["O", 0.5011, 0.0004, 0.5517], ["N", 0.1754, 0.5948, 0.7158], ["Si", 0.4481, 0.2414, 0.914], ["Si", 0.4747, 0.2856, 0.6256], ["N", 0.5626, 0.5419, 0.8767], ["O", 0.0413, 0.1265, 0.5951], ["N", 0.2417, 0.1742, 0.6499], ["Si", 0.8341, 0.9563, 0.7799], ["N", 0.557, 0.9799, 0.914], ["N", 0.5269, 0.3854, 0.7512], ["Si", 0.5131, 0.3711, 0.7026], ["Si", 0.5103, 0.6182, 0.682], ["O", 0.2147, 0.7902, 0.855], ["Si", 0.8756, 0.4076, 0.8638], ["Si", 0.6038, 0.9092, 0.5501], ["O", 0.6383, 0.3849, 0.6848], ["Si", 0.8323, 0.916, 0.5119], ["N", 0.7341, 0.3944, 0.5335]]}, "definitions": "The barrier for holes is the channel's valence edge less the insulator's, and that for electrons is the insulator's conduction edge less the channel's. By our own rule, the glass's valence edge passes over one filled level for every 20 anions, which in oxides usually puts it 0.2 to 0.7 eV under the highest, and with nitrogen can put it further. Its conduction edge passes over up to as many empty levels that are spread over fewer than ten atoms.", "notes_on_the_results": {"why_null": "Most of this design's stacks have no gap, so charge can cross their interfaces and pin the line-up. The mean barriers are left null, as are those of each stack with no gap."}, "run_times": ["r²SCAN and HSE06 on the channel's crystal in our DFT code (8 atoms): 28 s on 16 vCPUs (AMD EPYC).", "melt, quench and vibrations of the glass with PET-MAD, 6 runs (125 atoms): 1,807 to 3,124 s each on 4 vCPUs (AMD EPYC).", "r²SCAN relaxation of the glass in our DFT code, 5 runs (125 atoms): 89 to 434 s each on 16 vCPUs (AMD EPYC).", "levels of the glass in our DFT code, once with HSE06 and twice with dielectric-dependent PBE0, 5 runs (125 atoms): 281 to 481 s each on 16 vCPUs (AMD EPYC, Intel Xeon).", "r²SCAN relaxation of the glass in our DFT code, with no result: 279 s on 16 vCPUs (AMD EPYC).", "melt and quench of the insulator on the channel with PET-MAD, 10 runs (272 atoms): 718 to 1,257 s each on 16 vCPUs (Intel Xeon).", "r²SCAN relaxation of the stack in our DFT code, 10 runs (272 atoms): 244 to 571 s each on 16 vCPUs (AMD EPYC, Intel Xeon)."]}